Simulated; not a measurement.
{"formula": "Li8CdGa2", "space_group": "R-3m", "property": "orbital make-up of the electronic states", "method": {"name": "r²SCAN, with Löwdin's projections of the states", "program": "our DFT code", "known_error": "In our tests on 61 crystals, our DFT code and VASP agreed within 0.05 eV on a centre and 1 point on a share nine times in ten, but another choice of orbitals often changes a share by 10 to 60% of itself, and typically moves a centre by 0.1 eV, or by 0.3 for an early metal's d and 0.7 for a metal's p."}, "notes": ["Our DFT code projects the states on free atoms' orbitals, made orthogonal by Löwdin's method, and our own script averages over energy, so counts and shares are approximate.", "A shell's centre is the mean energy of the middle 80% of its filled states, over all its element's atoms, and its marks are the means around their 10% and 90% points. Its count includes its share of the bonds, so a formally empty shell has one too.", "In our tests against measurement (in arXiv:1505.05245 and arXiv:2007.11150), r²SCAN put the d states of Zn and Cd 1.6 to 3.2 eV too high.", "Energies are from the Fermi level, and states are counted down to −17 eV. A shell may have gaps between its marks, so its centre is a mean and needn't be a level. Weight in a distant band can pull a mark far out, and the centre too.", "Densities of states are of both spins, and are converged to about 5%, except beside narrow peaks and in dips. Those at the Fermi level are averaged over about 0.1 eV, so beside a steep edge they take in its tail."], "caution": "Some of these results are doubtful; see the notes after them.", "structure": {"cell": {"a": 4.557, "c": 30.408}, "sites": [["Li", "6c", 0, 0, 0.0939], ["Li", "6c", 0, 0, 0.1792], ["Li", "6c", 0, 0, 0.2679], ["Li", "6c", 0, 0, 0.3678], ["Cd", "3a", 0, 0, 0], ["Ga", "6c", 0, 0, 0.4581]], "relaxed_in": "r²SCAN", "starting_structure": "a calculated one from the Open Quantum Materials Database"}, "values": {"filled_shells": {"Cd 4d": {"electrons_per_atom": 10.0, "centre_eV": -9.02, "lower_mark_eV": -9.1, "upper_mark_eV": -9.0}, "Ga 4s": {"electrons_per_atom": 1.4, "centre_eV": -5.93, "lower_mark_eV": -7.5, "upper_mark_eV": -2.5}, "Ga 4p": {"electrons_per_atom": 3.0, "centre_eV": -1.58, "lower_mark_eV": -4.0, "upper_mark_eV": -0.4}}, "states_at_the_fermi_level_per_eV_per_atom": 0.34, "mean_states_per_eV_per_atom_in_ranges_from_the_fermi_level": {"−1.5 to 0 eV": 0.36, "−0.3 to 0 eV": 0.33, "0 to 0.3 eV": 0.33, "0 to 1.5 eV": 0.26}, "shares_at_the_fermi_level_percent": {"Ga 4p": 41, "Ga 4s": 3, "the rest": 56}, "states_at_the_fermi_level_per_eV_per_atom_of_its_element": {"Cd 4d": 0.004, "Ga 4s": 0.06, "Ga 4p": 0.78}}, "ground_state": {"method": "r²SCAN", "program": "our DFT code", "energy_above_hull_meV_per_atom": 11, "magnetic_order": "none"}, "notes_on_the_results": {"notes": ["Within 1.5 eV of the Fermi level the density of states, per eV and atom and averaged over about 0.1 eV, is highest (0.42) at −1.00 eV. It stays above half of that from −1.98 to +1.13 eV, which reaches beyond those 1.5 eV. Within 1.5 eV of the Fermi level it is lowest (0.14) at the upper end of that range.", "The rest of the states lies in shells that aren't named, such as most elements' outer s, or in no orbital, as between the atoms. At the Fermi level it is so large that the named shells are a poor description. Most metals' empty p shells aren't projected on, so their neighbours' counts and shares take in part of that weight."]}, "run_times": {"this_property": ["Our DFT code, r²SCAN single point with density of states (11 atoms, 9×9×9 k-mesh, 17×17×17 k-mesh for the density of states): 41 s on 16 vCPUs (Intel Xeon)."]}}